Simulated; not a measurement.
{"formula": "Ba2PdTiO6", "space_group": "Fm-3m", "property": "refractive index and optical absorption", "method": {"name": "r²SCAN by independent particles, moved to HSE06's gap, without excitons, local fields, phonons or spin–orbit coupling", "program": "dft", "known_error": "In our tests on 54 crystals with direct gaps over 1.2 eV, it missed the refractive index measured below the gap by 3% on average, while Abbe numbers were about a quarter too high, and absorption near the edge was often only half the measured."}, "notes": ["The onsets share the error of HSE06's gap. We have no test on such crystals, and in our tests on nine compounds of Pd, Pt or Ir without moments, none an oxide, fluoride or chloride, HSE06 missed the measured gap by 0.3 eV on average, either way."], "caution": "Some of these results are doubtful; see the notes after them.", "structure": {"cell": {"a": 8.004}, "sites": [["Ba", "8c", 0.25, 0.25, 0.25], ["Pd", "4a", 0, 0, 0], ["Ti", "4b", 0.5, 0.5, 0.5], ["O", "24e", 0.2534, 0, 0]], "relaxed_in": "r²SCAN", "starting_structure": "a calculated one from the Alexandria database"}, "values": {"refractive_index_at_long_wavelengths": 2.64, "electronic_permittivity": 6.99, "refractive_index_at_589_nm": 3.13, "abbe_number": null, "onset_of_direct_absorption_at_1_per_μm_eV": 2.13, "onset_above_band_gap_eV": 0.04, "onset_of_direct_absorption_at_10_per_μm_eV": 2.48, "direct_absorption_at_589_nm_per_μm": 0.35, "efficiency_of_an_ideal_solar_cell_0.5_μm_thick_by_direct_absorption_percent": 19.6}, "ground_state": {"method": "r²SCAN", "program": "dft", "energy_above_hull_meV_per_atom": 41, "magnetic_order": "none"}, "notes_on_the_results": {"notes": ["Every transition is moved up by 1.23 eV, which makes the least direct gap 2.10 eV, as in HSE06. That is also its band gap, to within 0.02 eV.", "The transition across r²SCAN's least direct gap, at X, is forbidden or nearly so: its Kane energy 2|p|²/m is under 0.01 eV. The first transition at that point whose mean Kane energy is 1 eV or more lies 1.13 eV higher.", "Up to 9 eV, the mean ε₂, smoothed, has peaks of 9.2 at 3.3 eV, 11 at 5.0 eV and 11 at 5.9 eV.", "Light of 589 nm lies above the direct gap, so the index there is the real part of a complex one, which we haven't tested and which can change fast with the wavelength. The index rises by 0.5373 from 656 to 486 nm, for an Abbe number of 4.0, which doesn't count, since the crystal absorbs at or near those wavelengths.", "Sunlight (AM1.5G) offers 12.6 mA/cm² above the band gap of 2.09 eV, of which a film 500 nm thick on a mirror, with no reflection at its front, absorbs 11.9. With only the radiative loss of a perfect absorber with that gap, a film's efficiency would be 19.6%. That is as uncertain as the absorption near the edge.", "The shift exceeds the gap that it corrects, so the strength of the absorption near the edge is uncertain.", "The remaining notes are on the crystal's structure and ground state.", "In our tests on compounds of Rh, Ir, Pd, Pt or Au with oxygen or a halogen, so narrow a gap in r²SCAN was typically 45 to 65% narrower than HSE06's, which may itself be too wide."]}, "run_times": {"this_property": ["HSE06 single point with band energies (10 atoms, 5×5×5 k-mesh, bands at 3 k-points): 25 s on 16 vCPUs (AMD EPYC).", "r²SCAN single point with independent-particle optics, 2 runs (10 atoms, 7×7×7 k-mesh): 8 s (1 k-point for the optics, 34 empty bands) and 77 s (49 empty bands) on 4 vCPUs (AMD EPYC).", "Together these used 12 vCPU-minutes."]}}